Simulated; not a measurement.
{"formula": "TlCu2Se2", "space_group": "I4/mmm", "property": "orbital make-up of the electronic states", "method": {"name": "r²SCAN, with Löwdin's projections of the states", "program": "our DFT code", "known_error": "In our tests on 61 crystals, our DFT code and VASP agreed within 0.05 eV on a centre and 1 point on a share nine times in ten, but another choice of orbitals often changes a share by 10 to 60% of itself, and typically moves a centre by 0.1 eV, or by 0.3 for an early metal's d and 0.7 for a metal's p."}, "notes": ["Our DFT code projects the states on free atoms' orbitals, made orthogonal by Löwdin's method, and our own script averages over energy, so counts and shares are approximate.", "A shell's centre is the mean energy of the middle 80% of its filled states, over all its element's atoms, and its marks are the means around their 10% and 90% points. Its count includes its share of the bonds, so a formally empty shell has one too.", "Energies are from the Fermi level, and states are counted down to −12 eV, or −17 for Tl 6s, Tl 6p and Se 4p. A shell may have gaps between its marks, so its centre is a mean and needn't be a level. Weight in a distant band can pull a mark far out, and the centre too.", "Densities of states are of both spins, and are converged to about 5%, except beside narrow peaks and in dips. Those at the Fermi level are averaged over about 0.1 eV, so beside a steep edge they take in its tail.", "The rest of the states lies in shells that aren't named, such as most elements' outer s, or in no orbital, as between the atoms. Most metals' empty p shells aren't projected on, so their neighbours' counts and shares take in part of that weight.", "These states are calculated without spin–orbit coupling, which would split Se 4p and Tl 6p."], "structure": {"cell": {"a": 3.853, "c": 14.333}, "sites": [["Tl", "2a", 0, 0, 0], ["Cu", "4d", 0, 0.5, 0.25], ["Se", "4e", 0, 0, 0.3556]], "relaxed_in": "r²SCAN", "starting_structure": "a calculated one from the Materials Project"}, "values": {"filled_shells": {"Tl 6s": {"electrons_per_atom": 1.9, "centre_eV": -5.14, "lower_mark_eV": -6.8, "upper_mark_eV": -2.6}, "Tl 6p": {"electrons_per_atom": 1.0, "centre_eV": null, "lower_mark_eV": null, "upper_mark_eV": -0.8}, "Cu 3d": {"electrons_per_atom": 9.7, "centre_eV": -2.47, "lower_mark_eV": -3.9, "upper_mark_eV": -1.0}, "Se 4p": {"electrons_per_atom": 4.7, "centre_eV": -3.3, "lower_mark_eV": -5.7, "upper_mark_eV": -0.5}}, "states_at_the_fermi_level_per_eV_per_atom": 0.44, "mean_states_per_eV_per_atom_in_ranges_from_the_fermi_level": {"−1.5 to 0 eV": 0.87, "−0.3 to 0 eV": 0.52, "0 to 0.3 eV": 0.44, "0 to 1.5 eV": 0.14}, "shares_at_the_fermi_level_percent": {"Se 4p": 56, "Cu 3d": 35, "Tl 6p": 3, "Tl 6s": 3, "the rest": 3}, "states_at_the_fermi_level_per_eV_per_atom_of_its_element": {"Tl 6s": 0.056, "Tl 6p": 0.069, "Cu 3d": 0.38, "Se 4p": 0.62}}, "ground_state": {"method": "r²SCAN", "program": "our DFT code", "energy_above_hull_meV_per_atom": 0, "magnetic_order": "none"}, "notes_on_the_results": {"notes": ["Part of Tl 6p lies far down, among the s bands, which pull its lower mark down to −13.6 eV, and can pull its centre too, which comes out at −5.09 eV, so neither is given as a value.", "Within 1.5 eV of the Fermi level the density of states, per eV and atom and averaged over about 0.1 eV, is highest (1.52) at −1.15 eV. It stays above half of that from −1.33 to −0.33 eV. Unaveraged, it is under 0.002, as in a gap or a very light band, from about +0.58 to +1.28 eV."]}, "run_times": {"this_property": ["Our DFT code, r²SCAN single point with density of states (5 atoms, 10×10×10 k-mesh, 18×18×18 k-mesh for the density of states): 12 s on 16 vCPUs (AMD EPYC)."]}}